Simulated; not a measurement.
{"formula": "Ti3IrSe6", "space_group": "R-3", "property": "relaxed structure and formation energy", "method": {"name": "r²SCAN", "program": "dft", "known_error": "On compounds other than oxides and halides in our tests, it missed measured formation enthalpies by 0.06 eV per atom and volumes by 1.6% on average. Its competing phases and elements may have used any of our builds. Put on one zero, their energies agreed within 0.13 meV per atom in nine of ten, but about one magnetic run in fifty ended in another state."}, "notes": ["A learned potential took the relaxation's first steps, and DFT finished it. No distortion of lower symmetry was looked for, except any that an order of spins or orbitals brings, so the crystal may be unstable against one.", "The values with spin–orbit coupling rest on a further run, with no atom moved. All the others leave it out.", "The hull is built from a list of measured and predicted phases of these elements, in the same method. Most of those were relaxed by a learned potential and then loosely by DFT, which in a few left the potential's cell as it was.", "In our tests the cohesive energies of 22 transition metals missed by 0.4 eV per atom on average, and a compound carries its elements' errors in proportion.", "The states at the Fermi level are averaged over about 0.1 eV.", "A label such as Ti1 counts that element's sites, in the structure's order.", "The formation energy is relative to ω-Ti (lower in r²SCAN than its usual form), fcc Ir and trigonal Se.", "Our list of phases has no other structure of this formula, so none was compared."], "structure": {"cell": {"a": 6.175, "c": 17.912}, "sites": [["Ti", "3a", 0, 0, 0], ["Ti", "6c", 0, 0, 0.3323], ["Ir", "3b", 0, 0, 0.5], ["Se", "18f", 0.0016, 0.3365, 0.5807]], "relaxed_in": "r²SCAN", "before_relaxation": {"source": "a calculated one from the Open Quantum Materials Database", "space_group": "R-3", "cell": {"a": 6.137, "c": 18.064}, "sites": [["Ti", "3a", 0, 0, 0], ["Ti", "6c", 0, 0, 0.3332], ["Ir", "3b", 0, 0, 0.5], ["Se", "18f", 0.0007, 0.3399, 0.5799]]}}, "values": {"formation_energy_eV_per_atom": -1.083, "energy_above_hull_meV_per_atom": 96, "cohesive_energy_eV_per_atom": 4.72, "band_gap_eV": 0.0, "states_at_fermi_level_per_eV_per_atom": 0.56, "unenhanced_sommerfeld_coefficient_mJ_per_K2_per_mol_of_atoms": 1.33, "density_g_per_cm3": 6.82, "volume_Å3_per_atom": 19.72, "magnetic_order": "none", "formation_energy_with_spin_orbit_eV_per_atom": -1.08, "band_gap_with_spin_orbit_eV": 0.0, "states_at_fermi_level_with_spin_orbit_per_eV_per_atom": 0.57, "dimensions_of_bonding": 3, "is_polar": false, "nearest_neighbours_Å": {"Ir–Se": 2.53, "Ti–Se": 2.56}, "neighbours": {"Ti1": "6 Se at 2.56 Å [TiSe₆ octahedron]", "Ti2": "6 Se (3 at 2.56 and 3 at 2.59 Å) and 1 Ir at 3.00 Å [TiSe₆ octahedron]", "Ir": "6 Se at 2.53 Å and 2 Ti at 3.00 Å [IrSe₆ octahedron]", "Se": "1 Ir at 2.53 Å and 3 Ti (2 at 2.56 and 1 at 2.59 Å)"}, "shortest_distances_of_other_pairs_Å": {"Ti–Ti": 3.57}, "lowest_mixture_of_other_formulas": [{"formula": "TiSe2", "space_group": "P-3m1", "share_of_atoms": 0.825, "formation_energy_eV_per_atom": -1.297, "structure_is_from": "the Materials Project"}, {"formula": "TiIr3", "space_group": "Pm-3m", "share_of_atoms": 0.1, "formation_energy_eV_per_atom": -0.782, "structure_is_from": "the Materials Project"}, {"formula": "IrSe2", "space_group": "Pnma", "share_of_atoms": 0.075, "formation_energy_eV_per_atom": -0.416, "structure_is_from": "the Materials Project"}], "energy_above_that_mixture_meV_per_atom": 96}, "notes_on_the_results": {"notes": ["Through its 6 Se, Ti1 shares edges with 6 Ti, and corners with 6 Ir. Through its 6 Se, Ti2 shares a face with 1 Ir, edges with 6 Ti, and corners with 3 Ir. Through its 6 Se, Ir shares faces with 2 Ti, and corners with 12 Ti.", "No state is clearly lower than this one, of those found from ten collinear starts."]}, "run_times": {"relaxation_and_ground_state": ["The learned potential PET-MAD, first guess at the structure, which DFT may not use (10 atoms): 10 s on 4 vCPUs (Intel Xeon).", "r²SCAN single point, 5 runs (10 atoms): from 8 s (245 k-points, light settings) to 12 s (400 k-points, light settings) on 4 vCPUs (AMD EPYC), summing to 50 s.", "r²SCAN single point, 13 runs: from 7 s (10 atoms, 245 k-points, spin-polarised, light settings) to 66 s (20 atoms, 200 k-points, spin-polarised, light settings) on 16 vCPUs, summing to 5.6 min.", "r²SCAN relaxation (10 atoms, 6×6×6 k-mesh, 5 steps): 11 s on 16 vCPUs (AMD EPYC).", "r²SCAN single point with band energies (10 atoms, 245 k-points, bands at 246 k-points): 11 s on 16 vCPUs (AMD EPYC).", "r²SCAN single point with density of states (10 atoms, 100 k-points, 800-point k-mesh for the density of states): 8 s on 16 vCPUs (AMD EPYC).", "r²SCAN+SOC single point with density of states (10 atoms, 100 k-points, 800-point k-mesh for the density of states): 25 s on 16 vCPUs (Intel Xeon).", "Together these used 1.8 vCPU-hours."]}}